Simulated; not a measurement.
{"formula": "AmSb", "space_group": "Fm-3m", "property": "surface energy and work function", "of": {"face": "(1 0 0)", "termination": "AmSb, with AmSb at 3.17 Å beneath it as cut"}, "method": {"name": "r²SCAN+rVV10 on a slab", "program": "dft", "known_error": "In our r²SCAN tests on four faces of Fe and Ni, work functions were 0.25 to 1.0 eV too low, and Fe's mean surface energy matched measurement; other magnets' are untested."}, "notes": ["The slab was started in the crystal's magnetic order, and no other was tried at the face.", "Its f electrons can settle in other orbitals than the crystal's, which isn't checked directly. In our tests that moved a metal's surface energy by about 0.1 J/m², and made an oxide's far too high.", "The surface stress is rough: in our test on one face of a metal, it went from 0.8 to 1.9 N/m with the mesh and the thickness.", "The moments are sizes, for each element's outermost atoms, however deep those lie. Each is within a sphere whose radius is about 0.4 of its atom's shortest bond, so a change in that bond at the face changes the value by that alone.", "The cut breaks 9.9 Am–Sb (3.17 Å) bonds per nm², for the two new faces together.", "The values leave out spin–orbit coupling.", "The remaining notes are on the crystal's structure and ground state.", "Nearly all the compounds of Am from which the hull is built are copies of like elements' compounds, so a missing competing phase is likelier than usual.", "A partly filled 5f shell has several states in r²SCAN, and a calculation can end in one that is up to 0.1 eV per atom above the lowest, with another gap and another ranking of the magnetic orders. In our tests, r²SCAN's volumes for metals with moments on americium ran from 4 to 15% too large. In our tests against measurement, r²SCAN bound trivalent americium too weakly, by about 0.8 eV for each Am atom, and tetravalent by 0.4. So it can make americium divalent where it really isn't.", "The ground state's moments on americium are the spins alone, without the orbital moments that spin–orbit coupling brings. In trivalent americium, the usual kind, the orbital moment cancels the spin, so americium may really have no moment.", "DFT can miss strong correlation in the 5f bands of americium, so the real states at the Fermi level may be quite different.", "r²SCAN+rVV10 can give a metal moments that are too large, or that the real one lacks, and can choose the wrong order."], "caution": "The crystal's structure or ground state is in some doubt; see the notes after the results.", "structure": {"cell": {"a": 6.341}, "sites": [["Am", "4a", 0, 0, 0], ["Sb", "4b", 0.5, 0.5, 0.5]], "relaxed_in": "r²SCAN+rVV10", "starting_structure": "a measured one from the Crystallography Open Database", "slab": {"atoms": 16, "thickness_A": 12.7, "surface_cell": {"a": 4.46, "b": 9.02, "gamma": 90.0}}}, "values": {"surface_energy_J_per_m2": 0.73, "work_function_eV": 4.21, "tensile_surface_stress_averaged_over_directions_N_per_m": 0.6, "outer_atoms_move_out_from_slab_middle_A": {"Am": -0.04, "Sb": 0.06}, "moment_within_spheres_of_topmost_atoms_μB": {"Am": 6.45}, "their_moment_within_spheres_in_the_crystal_μB": {"Am": 6.37}}, "ground_state": {"method": "r²SCAN+rVV10", "program": "dft", "energy_above_hull_meV_per_atom": 42, "magnetic_order": "antiferromagnetic"}, "notes_on_the_results": {"notes": ["The slab is bare and stoichiometric. A learned potential (PET-OMat, with Pu for Am) chose its cut and starting positions, from which r²SCAN+rVV10 relaxed it. A reconstruction may have been missed, and no other thickness was tried.", "The remaining notes are on the crystal's structure and ground state.", "In its magnetic order, a distortion strains the crystal by up to 1.1%, which is averaged out in the structure that is given.", "Spin–orbit coupling takes the ground state's density of states at the Fermi level from 1.18 to 1.74 per eV per atom. So large a change may come from a sharp peak, and is then unreliable."]}, "run_times": {"this_property": ["The learned potential PET-OMat, first guess at the structure, which DFT may not use (4 atoms): 12 s on 4 vCPUs (Intel Xeon).", "The learned potential PET-OMat, screening and relaxations of candidate slabs, 3 runs (at most 96 atoms): from 21 s (1 face) to 51 s (8 faces) on 16 vCPUs (AMD EPYC), summing to 99 s.", "r²SCAN+rVV10 relaxation in a fixed cell, 4 runs (spin-polarised, cell with vacuum): from 5.5 min (20 atoms, 25 k-points, 4 steps) to 11 min (16 atoms, 45 k-points, 5 steps) on 16 vCPUs (Intel Xeon), summing to 36 min.", "r²SCAN+rVV10 single point, 7 runs (spin-polarised): from 55 s (4 atoms, 1,470 k-points) to 7.7 min (20 atoms, 49 k-points, cell with vacuum) on 16 vCPUs, summing to 24 min.", "Together these used 16 vCPU-hours.", "These runs were for 4 cuts of its faces together."]}}